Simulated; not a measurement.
{"formula": "CaZrF6", "space_group": "Fm-3m", "property": "relaxed structure and formation energy", "method": {"name": "r²SCAN", "program": "dft", "known_error": "On oxides and halides in our tests, it missed measured formation enthalpies by 0.07 eV per atom and volumes by 1% on average. Its competing phases and elements may have used any of our builds. Put on one zero, their energies agreed within 0.13 meV per atom in nine of ten, but about one magnetic run in fifty ended in another state."}, "notes": ["A learned potential took the relaxation's first steps, and DFT finished it. No distortion of lower symmetry was looked for, except any that an order of spins or orbitals brings, so the crystal may be unstable against one.", "The hull is built from a list of measured and predicted phases of these elements, in the same method. Most of those were relaxed by a learned potential and then loosely by DFT, which in a few left the potential's cell as it was.", "In our tests the cohesive energies of 22 transition metals missed by 0.4 eV per atom on average, and a compound carries its elements' errors in proportion.", "The formation energy is relative to fcc Ca, ω-Zr (lower in r²SCAN than its usual form) and F₂ molecules.", "The relaxed crystal is itself among the listed phases, one from the Materials Project.", "The gap of a halide in r²SCAN is typically 25 to 35% too narrow, by our tests."], "values": {"formation_energy_eV_per_atom": -4.111, "energy_above_hull_meV_per_atom": 38, "cohesive_energy_eV_per_atom": 5.74, "band_gap_eV": 7.7, "gap_is_direct": true, "least_direct_gap_eV": 7.7, "density_g_per_cm3": 2.62, "volume_Å3_per_atom": 19.42, "magnetic_order": "none", "dimensions_of_bonding": 3, "is_polar": false, "nearest_neighbours_Å": {"Zr–F": 2.01, "Ca–F": 2.25}, "neighbours": {"Ca": "6 F at 2.25 Å [CaF₆ octahedron]", "Zr": "6 F at 2.01 Å [ZrF₆ octahedron]", "F": "1 Zr at 2.01 Å and 1 Ca at 2.25 Å"}, "lowest_mixture_of_other_formulas": [{"formula": "Ca5Zr3F22", "space_group": "P2_12_12", "share_of_atoms": 0.75, "formation_energy_eV_per_atom": -4.177, "structure_is_from": "the Materials Project"}, {"formula": "ZrF4", "space_group": "P2_1/c", "share_of_atoms": 0.25, "formation_energy_eV_per_atom": -4.045, "structure_is_from": "the Materials Project"}], "energy_above_that_mixture_meV_per_atom": 33}, "structure": {"cell": {"a": 8.533}, "sites": [["Ca", "4a", 0, 0, 0], ["Zr", "4b", 0.5, 0.5, 0.5], ["F", "24e", 0.2639, 0, 0]], "relaxed_in": "r²SCAN", "before_relaxation": {"source": "a calculated one from the Materials Project", "space_group": "Fm-3m", "cell": {"a": 8.537}, "sites": [["Ca", "4a", 0, 0, 0], ["Zr", "4b", 0.5, 0.5, 0.5], ["F", "24e", 0.2638, 0, 0]]}}, "notes_on_the_results": {"notes": ["Through its 6 F, Ca shares corners with 6 Zr. Through its 6 F, Zr shares corners with 6 Ca.", "The crystal lies 38 meV per atom above another structure of this formula, one from our own calculations in space group P2_1/m. That structure has a formation energy of −4.149 eV per atom and 12.0 Å³ per atom, and is listed with 16 atoms in its primitive cell. On its own mesh of k-points, that structure's gap is 6.8 eV in r²SCAN.", "No moments survive from a start with parallel spins.", "The band gap is direct, at Γ."]}, "run_times": {"relaxation_and_ground_state": ["r²SCAN single point, 2 runs (8 atoms): 3 s (4×4×4 k-mesh, spin-polarised) and 9 s (6×6×6 k-mesh) on 4 vCPUs.", "r²SCAN relaxation (8 atoms, 4×4×4 k-mesh, 4 steps): 6 s on 4 vCPUs (Intel Xeon Platinum 8488C).", "r²SCAN single point with band energies, 2 runs (8 atoms, 4×4×4 k-mesh): 3 s (bands at 2 k-points) and 5 s (bands at 32 k-points) on 4 vCPUs (AMD EPYC).", "Together these used 1.7 vCPU-minutes."]}}